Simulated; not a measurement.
{"formula": "Zr4Cr", "space_group": "I4/m", "property": "Bader charges", "method": {"name": "r²SCAN, with Bader's analysis of the density", "program": "our DFT code", "known_error": "In our tests on over 100 crystals, our DFT code's and VASP's mean charges of an element differed by 0.01 e in the median, and by about 0.3 e at most, in perchlorates, where our DFT code's match a calculation with all the electrons."}, "notes": ["Sites are numbered by element in the order of the structure's list, and are given only where an element's atoms differ by 0.05 e or more.", "A range is over the atoms of one site, which the magnetic order or its distortion makes unlike.", "A Bader charge is not an oxidation state: in a salt it's usually smaller, and in an alloy it also counts how the atoms share the space.", "Our own script averages the atoms' charges, and gives any maximum of the density on a bond between two like atoms of a non-metal or metalloid to those atoms.", "Electrons between the atoms, as in an electride, count as an atom's unless the density has a maximum there.", "The remaining notes are on the crystal's structure and ground state.", "r²SCAN puts the magnetic metals Cr, Fe and Co too low in energy beside many of their compounds, so one that has been made can seem unstable, most of all where that element is among its competing phases.", "r²SCAN can give a metal moments that are too large, or that the real one lacks, and can choose the wrong order."], "caution": "The crystal's structure or ground state is in some doubt; see the notes after the results.", "values": {"mean_charges_e": {"Zr": 0.26, "Cr": -1.06}, "charges_of_unlike_sites_e": {"Zr": {"from": 0.22, "to": 0.3}}, "mean_basin_volumes_Å3": {"Zr": 21.4, "Cr": 22.9}}, "structure": {"cell": {"a": 8.009, "c": 3.386}, "sites": [["Zr", "8h", 0.2118, 0.4091, 0], ["Cr", "2a", 0, 0, 0]], "relaxed_in": "r²SCAN", "starting_structure": "a calculated one from the Alexandria database"}, "ground_state": {"method": "r²SCAN", "program": "our DFT code", "energy_above_hull_meV_per_atom": 116, "magnetic_order": "antiferromagnetic"}, "notes_on_the_results": {"notes": ["The remaining notes are on the crystal's structure and ground state.", "In its magnetic order, a distortion strains the crystal by up to 1.5% and shifts atoms by up to 0.03 Å, which is averaged out in the structure that is given."]}, "run_times": {"this_property": ["Our DFT code, r²SCAN single point with Bader charges (10 atoms, 486 k-points, spin-polarised): 44 s on 16 vCPUs (AMD EPYC)."]}}